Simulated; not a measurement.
{"formula": "Ca5Ti2N6", "space_group": "C2/c", "property": "Bader charges", "method": {"name": "r²SCAN, with Bader's analysis of the density", "program": "our DFT code", "known_error": "In our tests on over 100 crystals, our DFT code's and VASP's mean charges of an element differed by 0.01 e in the median, and by about 0.3 e at most, in perchlorates, where our DFT code's match a calculation with all the electrons."}, "notes": ["Sites are numbered by element in the order of the structure's list, and are given only where an element's atoms differ by 0.05 e or more.", "A Bader charge is not an oxidation state: in a salt it's usually smaller, and in an alloy it also counts how the atoms share the space.", "Our own script averages the atoms' charges, and gives any maximum of the density on a bond between two like atoms of a non-metal or metalloid to those atoms.", "The remaining notes are on the crystal's structure and ground state.", "The gap in r²SCAN is typically 20 to 30% too narrow, by our tests."], "structure": {"cell": {"a": 10.241, "b": 6.499, "c": 12.826, "beta": 103.5}, "sites": [["Ca", "4e", 0, 0.158, 0.25], ["Ca", "8f", 0.0282, 0.2439, 0.0069], ["Ca", "8f", 0.1564, 0.3526, 0.7258], ["Ti", "8f", 0.2254, 0.41, 0.4313], ["N", "8f", 0.0499, 0.4908, 0.8761], ["N", "8f", 0.1427, 0.0009, 0.6425], ["N", "8f", 0.2102, 0.1151, 0.4144]], "relaxed_in": "r²SCAN", "starting_structure": "a calculated one from the Materials Project"}, "values": {"mean_charges_e": {"Ca": 1.47, "Ti": 1.86, "N": -1.84}, "charges_of_unlike_sites_e": {"N1": -1.87, "N2": -1.91, "N3": -1.75}, "mean_basin_volumes_Å3": {"Ca": 13.6, "Ti": 8.8, "N": 20.3}}, "ground_state": {"method": "r²SCAN", "program": "our DFT code", "energy_above_hull_meV_per_atom": 71, "magnetic_order": "none"}, "notes_on_the_results": {"notes": ["The remaining notes are on the crystal's structure and ground state.", "Another structure of this formula, one built by analogy with a form of Ba₅Ti₂N₆, in space group P-1, lies 61 meV per atom below the crystal."]}, "run_times": {"this_property": ["Our DFT code, r²SCAN single point with Bader charges (26 atoms, 100 k-points): 15 s on 16 vCPUs (AMD EPYC)."]}}